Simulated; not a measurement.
{"formula": "BP", "space_group": "F-43m", "property": "the cohesive energy, and the share of it that comes from correlation", "method": {"name": "AFQMC on cohesion, starting from the crystal as relaxed in r²SCAN", "program": "Our DFT code; VASP 6.6.1", "as_run": ["Our DFT code calculated the energy by auxiliary-field quantum Monte Carlo (AFQMC) for the structure that r²SCAN relaxed, in a supercell of 8 atoms at one k-point, with a basis made from PBEsol's orbitals. VASP carried it to the infinite crystal by the random-phase approximation (RPA) on Hartree–Fock orbitals."], "by_quantity": ["cohesive energy: AFQMC"], "in_general": "Auxiliary-field quantum Monte Carlo (AFQMC), without a constraint, in a supercell of up to 168 electrons, carried to the infinite crystal by Hartree–Fock and the random-phase approximation (RPA). It leaves out vibrations and spin–orbit coupling. Our DFT code does the random walk, with harder atomic datasets than a ground state's, at their own cutoff. VASP gives Hartree–Fock and the RPA. Our own scripts choose the supercells, extrapolate in the basis and the k-mesh, and add the parts.", "caveats": ["The error is judged from tests against measurements, the walk's noise and the supercell's shape."]}, "notes": ["Our DFT code calculated the energy by auxiliary-field quantum Monte Carlo (AFQMC) for the structure that r²SCAN relaxed, in a supercell of 8 atoms at one k-point, with a basis made from PBEsol's orbitals. VASP carried it to the infinite crystal by the random-phase approximation (RPA) on Hartree–Fock orbitals.", "The error is judged from tests against measurements, the walk's noise and the supercell's shape. Much of it cancels between two forms of one formula, whose corrections have differed by about 0.02 eV per atom in our runs. The walk had 104 orbitals, and was carried to a complete basis by walking with more for each electron in a cell of 2 atoms."], "caution": "Some of these results are doubtful; see the notes after them.", "values": {"cohesive_energy_by_AFQMC_in_eV_per_atom": 5.26, "correction_by_AFQMC_to_the_cohesive_energy_in_eV_per_atom": -0.01, "share_of_the_cohesive_energy_that_comes_from_correlation_in_%": 35}, "structure": {"cell": {"a": 4.537}, "sites": [["B", "4a", 0, 0, 0], ["P", "4c", 0.25, 0.25, 0.25]], "relaxed_in": "r²SCAN", "starting_structure": "a measured one from the Crystallography Open Database"}, "notes_on_the_results": {"notes": ["Cohesive energy by AFQMC: 5.26 ± 0.06 eV per atom, from free atoms that are calculated in the same way, without zero-point motion.", "r²SCAN itself gives 5.27 eV per atom, so the correction by AFQMC is −0.01 ± 0.06.", "That correction is no more than its error, so it doesn't settle whether the two methods disagree.", "On the same structure, Hartree–Fock gives 3.40 eV per atom, and with the RPA's correlation on its orbitals it gives 4.93. The walk adds 0.33 to that, since the RPA overstates the free atoms' correlation more than the crystal's. So correlation gives 35 ± 1% of the cohesive energy."], "on_the_method": {"uncertainty_of_the_calculation": {"cohesive energy": "0.06 eV per atom"}}}, "run_times": {"this_calculation": ["Our DFT code, PBEsol ground state (2 atoms, 150 k-points): 2 s on 4 vCPUs (Intel Xeon).", "Our DFT code, free-projection AFQMC energy with its PBEsol orbitals, 4 runs (1 k-point): from 3 s (2 atoms, 8 correlated electrons, 26 orbitals, statistical error of 0.7 meV per atom) to 2.1 min (8 atoms, 32 correlated electrons, 104 orbitals, statistical error of 0.7 meV per atom) on 16 vCPUs, summing to 2.6 min."]}}